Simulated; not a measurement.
{"formula": "Tl2TiO3", "space_group": "Pnma", "property": "refractive index and optical absorption", "method": {"name": "r²SCAN by independent particles, moved to HSE06's gap, without excitons, local fields, phonons or spin–orbit coupling", "program": "dft", "known_error": "In our tests on 54 crystals with direct gaps over 1.2 eV, it missed the refractive index measured below the gap by 3% on average, while Abbe numbers were about a quarter too high, and absorption near the edge was often only half the measured."}, "notes": ["If p, d or f levels of Tl form a band edge, spin–orbit coupling mixes them, which can brighten a weak or forbidden transition, though not one that parity forbids, and can shrink the spread between polarisations.", "The onsets share the error of HSE06's gap. In our tests on 25 oxides of early transition metals to which it gave 2 to 4 eV, HSE06 missed the measured gap, mostly an edge of absorption, by 0.4 eV on average, and was usually too wide.", "The remaining notes are on the crystal's structure and ground state.", "The gap in r²SCAN is typically 20 to 30% too narrow, by our tests.", "With spin–orbit coupling a gap in r²SCAN is usually too narrow, so it needn't be nearer the real one than the gap without."], "caution": "Some of these results are doubtful; see the notes after them.", "values": {"refractive_index_at_long_wavelengths": 2.27, "electronic_permittivity": 5.16, "refractive_index_at_589_nm": 2.39, "refractive_index_at_589_nm_by_polarisation": {"along a": 2.37, "along b": 2.35, "along c": 2.46}, "birefringence_at_long_wavelengths": 0.089, "birefringence_at_589_nm": 0.103, "abbe_number": 13, "onset_of_direct_absorption_at_1_per_μm_eV": 3.43, "onset_above_band_gap_eV": 0.61, "onset_of_direct_absorption_at_10_per_μm_eV": 3.88, "direct_absorption_at_589_nm_per_μm": 0, "efficiency_of_an_ideal_solar_cell_0.5_μm_thick_by_direct_absorption_percent": 1.6}, "structure": {"cell": {"a": 12.559, "b": 3.793, "c": 9.744}, "sites": [["Tl", "4c", 0.1019, 0.25, 0.1393], ["Tl", "4c", 0.1538, 0.25, 0.7628], ["Ti", "4c", 0.4037, 0.25, 0.9645], ["O", "4c", 0.0546, 0.25, 0.4617], ["O", "4c", 0.3036, 0.25, 0.0937], ["O", "4c", 0.3448, 0.25, 0.7938]], "relaxed_in": "r²SCAN", "starting_structure": "a calculated one from the Materials Project"}, "ground_state": {"method": "r²SCAN", "program": "dft", "energy_above_hull_meV_per_atom": 0, "magnetic_order": "none"}, "notes_on_the_results": {"notes": ["Every transition is moved up by 0.48 eV, which makes the least direct gap 2.86 eV, as in HSE06. The band gap in HSE06 is 2.82 eV, and without phonons nothing is absorbed between the two.", "The transition across r²SCAN's least direct gap, at Γ, is forbidden or nearly so: its Kane energy 2|p|²/m is under 0.01 eV. The first transition at that point whose mean Kane energy is 1 eV or more lies 1.31 eV higher.", "Direct absorption that is under 1 per μm, but can still matter in a thick piece, begins at the least direct gap of 2.86 eV.", "Some polarisation reaches 1 per μm at 3.38 eV, and at 3.49 eV all of them do, a spread of 0.11 eV. By axis, it is first reached at 3.49 eV along a, 3.44 eV along b and 3.38 eV along c.", "Up to 10 eV, the mean ε₂, smoothed, has peaks of 6.8 at 4.6 eV and 8.3 at 5.4 eV.", "Sunlight (AM1.5G) offers 2.9 mA/cm² above the band gap of 2.82 eV, of which a film 500 nm thick on a mirror, with no reflection at its front, absorbs 0.7. With only the radiative loss of a perfect absorber with that gap, a film's efficiency would be 1.6%.", "Spin–orbit coupling, which is left out, narrows the least direct gap by 0.10 eV, and may move the onsets by as much."]}, "run_times": {"this_property": ["HSE06 single point with band energies (24 atoms, 24 k-points, bands at 6 k-points): 45 s on 16 vCPUs (AMD EPYC).", "r²SCAN single point with independent-particle optics, 2 runs (24 atoms, 40 k-points): 34 s (1 k-point for the optics, 58 empty bands) and 14 min (110 empty bands) on 4 vCPUs (AMD EPYC).", "Together these used 69 vCPU-minutes."]}}